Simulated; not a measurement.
{"formula": "Ba2LaPaS6", "space_group": "P2_1/c", "property": "orbital make-up of the electronic states", "method": {"name": "r²SCAN+rVV10, with Löwdin's projections of the states", "program": "our DFT code", "known_error": "In our tests on 61 crystals, our DFT code and VASP agreed within 0.05 eV on a centre and 1 point on a share nine times in ten, but another choice of orbitals often changes a share by 10 to 60% of itself, and typically moves a centre by 0.1 eV, or by 0.3 for an early metal's d and 0.7 for a metal's p."}, "notes": ["Our DFT code projects the states on free atoms' orbitals, made orthogonal by Löwdin's method, and our own script averages over energy, so counts and shares are approximate.", "A shell's centre is the mean energy of the middle 80% of its filled states, over all its element's atoms, and its marks are the means around their 10% and 90% points. Its count includes its share of the bonds, so a formally empty shell has one too.", "Energies are from the valence-band top, and states are counted down to −12 eV, or −17 for Ba 5p, La 5d, Pa 6d and S 3p. A shell may have gaps between its marks, so its centre is a mean and needn't be a level. Weight in a distant band can pull a mark far out, and the centre too.", "In reality the 5f states of Pa are much changed by spin–orbit coupling and by correlation, which are left out, so their figures are only a rough guide.", "The shares of the highest filled and the lowest empty state are means over any states that are degenerate with them. Those within 0.3 eV can differ, since a flatter band nearby can outweigh that state.", "The rest of the states lies in shells that aren't named, such as most elements' outer s, or in no orbital, as between the atoms. Most metals' empty p shells aren't projected on, so their neighbours' counts and shares take in part of that weight.", "The empty d shell of Ba is projected on for the shares, and not for the counts.", "The d shells of Ba, La and Pa are wide enough to take in part of the neighbours' states, so their weight in the filled states can be too high.", "The f shell of La is empty in the free atom, so its count is mixed in from other states, and its weight in the filled states depends much on the projection.", "These states are calculated without spin–orbit coupling, which would split Ba 5p.", "The remaining notes are on the crystal's structure and ground state.", "Few compounds of Pa have been made, so a missing competing phase is likelier than usual.", "The gap in r²SCAN+rVV10 is typically 20 to 30% too narrow, by our tests.", "With spin–orbit coupling a gap in r²SCAN+rVV10 is usually too narrow, so it needn't be nearer the real one than the gap without."], "values": {"filled_shells": {"Ba 5p": {"electrons_per_atom": 6.0, "centre_eV": -11.74, "lower_mark_eV": -12.2, "upper_mark_eV": -10.5}, "La 5d": {"electrons_per_atom": 1.8, "centre_eV": null, "lower_mark_eV": null, "upper_mark_eV": -0.8}, "La 4f": {"electrons_per_atom": 0.2, "centre_eV": -0.87, "lower_mark_eV": -4.0, "upper_mark_eV": -0.2}, "Pa 6d": {"electrons_per_atom": 2.8, "centre_eV": null, "lower_mark_eV": null, "upper_mark_eV": -1.5}, "Pa 5f": {"electrons_per_atom": 1.7, "centre_eV": -0.89, "lower_mark_eV": -2.6, "upper_mark_eV": -0.5}, "S 3p": {"electrons_per_atom": 4.8, "centre_eV": -1.28, "lower_mark_eV": -2.5, "upper_mark_eV": -0.3}}, "shares_within_0.3_eV_of_the_valence_band_top_percent": {"S 3p": 90, "Ba 5d": 4, "Pa 5f": 2, "La 4f": 1, "La 5d": 1, "the rest": 3}, "shares_within_0.3_eV_of_the_conduction_band_bottom_percent": {"Pa 5f": 90, "La 5d": 4, "S 3p": 2, "Ba 5d": 2, "the rest": 1}, "shares_of_the_highest_filled_state_percent": {"S 3p": 93, "Ba 5d": 1, "La 4f": 1, "Pa 5f": 1, "the rest": 3}, "shares_of_the_lowest_empty_state_percent": {"Pa 5f": 96, "Ba 5d": 3, "La 5d": 1, "the rest": 1}}, "structure": {"cell": {"a": 7.258, "b": 7.633, "c": 12.734, "beta": 124.66}, "sites": [["Ba", "4e", 0.2701, 0.0684, 0.7497], ["La", "2a", 0, 0, 0], ["Pa", "2d", 0.5, 0, 0.5], ["S", "4e", 0.159, 0.0305, 0.2602], ["S", "4e", 0.2567, 0.6888, 0.0508], ["S", "4e", 0.3698, 0.2095, 0.0547]], "relaxed_in": "r²SCAN+rVV10", "starting_structure": "a calculated one from the Alexandria database"}, "ground_state": {"method": "r²SCAN+rVV10", "program": "our DFT code", "energy_above_hull_meV_per_atom": 0, "magnetic_order": "none"}, "notes_on_the_results": {"notes": ["Part of La 5d lies far down, among the s bands, which pull its lower mark down to −11.0 eV, and can pull its centre too, which comes out at −2.91 eV, so neither is given as a value.", "Part of Pa 6d lies far down, among the s bands, which pull its lower mark down to −11.3 eV, and can pull its centre too, which comes out at −3.82 eV, so neither is given as a value.", "The highest energy at which Ba 5p holds most of the states is −11.68 eV, and the next band begins 0.10 eV above that."]}, "run_times": {"this_property": ["Our DFT code, r²SCAN+rVV10 single point with density of states, 2 runs (20 atoms, 48 k-points, 384-point k-mesh for the density of states): 73 s to 1.9 min each on 16 vCPUs.", "Of these, the runs added for the analysis of the shells (methods run: r²SCAN+rVV10) used 31 vCPU-minutes.", "Of these, the runs added for the analysis of the band edges (methods run: r²SCAN+rVV10) used 19 vCPU-minutes.", "A calculation may also rest on runs that weren't added for it."]}}